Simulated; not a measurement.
{"material": "amorphous Zr₀.₇Mg₀.₃O₁.₇ on monolayer WS₂", "family": "amorphous insulators on monolayer channels", "design": {"channel": "WS2", "host": "Zr", "guest": "Mg", "share": 0.3, "nitrogen": 0}, "what": "one periodic stack of amorphous Zr₀.₇Mg₀.₃O₁.₇ and monolayer WS₂, with two interfaces", "formula": "Mg13W12Zr30H8O77S24", "method": "A stack is periodic, with one perfect trigonal prismatic sheet of 12 formula units between the two faces of a film of the insulator. The film was melted and quenched alone by the learned potential PET-MAD, with every mass set to 25 u, and four hydrogens on each face, which extra anions balance (two H₂O in an oxide). Restraints kept it within 21 Å, the anions apart, and each hydrogen on an anion near its face. That potential, with D3's dispersion, laid the sheet on the film and set the stack's height. Then r²SCAN+rVV10 relaxed its atoms for up to about eight steps at Γ, and r²SCAN at one other k-point lined up the sheet and the film's middle by the potentials at their atoms. The insulator's edges are medians over 6 cells of the glass alone, which PET-MAD quenched and r²SCAN relaxed. They are from PBE0 with 1/ε∞ of exact exchange, in one snapshot of PET-MAD's zero-point and 300 K vibrations. The sheet is cut from the 2H crystal, as r²SCAN+rVV10 relaxes that. Its edges are the free sheet's in HSE06, each moved as spin–orbit coupling moves r²SCAN's. The code is our DFT code, but for the crystal, the spin–orbit shifts and the glass's ε∞, which are VASP's.", "check_against_measurements": {"summary": "This method failed its check, against 20 barriers for holes by photoemission on MoS₂ and WS₂ of one or more layers. A change of insulator was 1.31 eV off (root mean square), where 0.5 was allowed and predicting no change gives 1.28. The values were 1.0 eV off, and the worst, one each of TiO₂ and ZnO, 2.5 eV. Three changes of channel on silica were 0.95 eV off, against 0.57. Six conduction edges by internal photoemission were from 0.4 eV too low to 1.4 eV too high. These figures are from before hydrogen was tethered to the anions in the melt. The channel's gap, which the barrier for electrons subtracts, is unchecked, as are the density, the permittivity and the bonds.", "properties": {}}, "caveats": ["The barriers rest on the dipoles of the film's faces, which the potential and the assumed amount of hydrogen set, and the standard errors leave that out. The potential feels no long-range field, and nothing keeps a film unpolarised. So a stack's barriers are for the film's middle, between faces whose own can differ by 2 eV. An insulator that is grown on a sheet may meet it quite differently, and its screening of the sheet's gap isn't included.", "A stack has a gap if r²SCAN gives it over 0.3 eV at its one k-point. The others are averaged in, and the mean is unsound if they are the majority.", "By our own rule, a cell is partly crystallised if its cations' strongest Bragg peak is over half a perfect crystal's. Glassy ones have 0.15 to 0.4 of it, and some lie between.", "The hybrid's gaps of these glasses can miss those of real films by about 2 eV either way. Silica's is 9.9 eV against a measured 8.9 (Afanas'ev and Stesmans, 2000).", "The quick quench leaves defects in some films, such as molecules of water, or silicon with under four anions."], "against_photoemission": "This very pair wasn't compared. In the check's ZrO₂ on monolayer WS₂, the barrier for holes is 0.57 eV below one group's measured value. This design may miss by another amount.", "this_stack": {"electron_barrier_ev": 2.136, "hole_barrier_ev": 1.492, "r2scan_gap_at_one_k_point_ev": 2.477}, "mean_of_all_stacks": {"electron_barrier_ev": 2.061, "hole_barrier_ev": 1.567, "percent_with_a_gap": 100.0}, "partly_crystallised": false, "strongest_bragg_peak_of_the_cations": 0.238, "closest_pair_across_without_hydrogen": {"atoms": "S–O", "angstrom": 3.1}, "hydrogens_on_no_anion": 0, "oxygens_with_two_or_more_hydrogens": 1, "quench_ps": 14.4, "structure_from_learned_potential": {"lattice_angstrom": [[10.97, 0.0, 0.0], [-5.485, 9.5, 0.0], [0.0, 0.0, 25.05]], "sites_fractional": [["W", 0.1786, 0.6811, 0.0625], ["S", 0.845, 0.3478, 0.0004], ["S", 0.8451, 0.3473, 0.1252], ["W", 0.3461, 0.0142, 0.0616], ["S", 0.0115, 0.6802, 0.0], ["S", 0.0122, 0.6821, 0.1248], ["W", 0.1782, 0.1808, 0.0608], ["S", 0.8454, 0.8476, 0.9999], ["S", 0.8464, 0.8484, 0.1247], ["W", 0.3453, 0.5162, 0.0615], ["S", 0.0106, 0.1806, 0.9995], ["S", 0.0133, 0.1809, 0.1239], ["W", 0.5116, 0.8473, 0.0622], ["S", 0.1774, 0.5145, 0.9997], ["S", 0.1788, 0.5145, 0.1246], ["W", 0.5127, 0.3471, 0.0617], ["S", 0.1783, 0.0133, 0.9992], ["S", 0.1797, 0.0162, 0.1229], ["W", 0.6789, 0.6816, 0.0626], ["S", 0.3462, 0.3483, 0.9992], ["S", 0.3449, 0.3487, 0.1219], ["W", 0.845, 0.0137, 0.0623], ["S", 0.5132, 0.682, 0.9997], ["S", 0.5117, 0.681, 0.1245], ["W", 0.6785, 0.1806, 0.0625], ["S", 0.345, 0.8467, 0.9997], ["S", 0.3453, 0.8484, 0.1247], ["W", 0.8458, 0.5142, 0.0629], ["S", 0.513, 0.181, 0.9995], ["S", 0.5113, 0.1811, 0.1244], ["W", 0.0118, 0.8473, 0.062], ["S", 0.6799, 0.5148, 0.0006], ["S", 0.678, 0.5137, 0.1248], ["W", 0.0118, 0.3477, 0.0623], ["S", 0.6789, 0.0141, 1.0], ["S", 0.6782, 0.0135, 0.1245], ["O", 0.7585, 0.7672, 0.2683], ["Zr", 0.7391, 0.8315, 0.6108], ["O", 0.8978, 0.0143, 0.4522], ["O", 0.8954, 0.3142, 0.6394], ["O", 0.8079, 0.6806, 0.7686], ["O", 0.0582, 0.387, 0.5317], ["O", 0.5768, 0.5269, 0.6235], ["O", 0.1279, 0.9314, 0.5604], ["O", 0.119, 0.8194, 0.8334], ["Zr", 0.1105, 0.7553, 0.5207], ["Mg", 0.2114, 0.8983, 0.3947], ["O", 0.0399, 0.3853, 0.3111], ["Zr", 0.5173, 0.0714, 0.3347], ["O", 0.2808, 0.5503, 0.6185], ["Zr", 0.6295, 0.1966, 0.4782], ["O", 0.7469, 0.9325, 0.7575], ["O", 0.8947, 0.4866, 0.3627], ["O", 0.351, 0.2758, 0.2372], ["Zr", 0.2454, 0.8715, 0.7716], ["Mg", 0.7115, 0.1673, 0.6081], ["O", 0.442, 0.7961, 0.6781], ["Zr", 0.4432, 0.1663, 0.6091], ["O", 0.8209, 0.0708, 0.3632], ["O", 0.8147, 0.7274, 0.5678], ["O", 0.275, 0.706, 0.5168], ["Zr", 0.0968, 0.0903, 0.5913], ["O", 0.7113, 0.2365, 0.3136], ["O", 0.4548, 0.1628, 0.5204], ["Zr", 0.8785, 0.2868, 0.3639], ["Zr", 0.2371, 0.2267, 0.7056], ["O", 0.2857, 0.6531, 0.2868], ["O", 0.1091, 0.7809, 0.3365], ["Zr", 0.9488, 0.7848, 0.2915], ["O", 0.0342, 0.0888, 0.7367], ["O", 0.4582, 0.3103, 0.6891], ["Mg", 0.8845, 0.861, 0.5041], ["Mg", 0.4951, 0.1867, 0.7378], ["O", 0.577, 0.4224, 0.3024], ["Zr", 0.9048, 0.8727, 0.7256], ["O", 0.6586, 0.3699, 0.7592], ["O", 0.3294, 0.2691, 0.58], ["O", 0.374, 0.3147, 0.4415], ["O", 0.2582, 0.9133, 0.4713], ["Zr", 0.4087, 0.4818, 0.5746], ["O", 0.2676, 0.705, 0.7671], ["O", 0.7357, 0.0101, 0.6475], ["Mg", 0.6402, 0.616, 0.3334], ["O", 0.769, 0.1972, 0.5332], ["O", 0.334, 0.4974, 0.5004], ["O", 0.2981, 0.1196, 0.7693], ["O", 0.7966, 0.1936, 0.7342], ["O", 0.9401, 0.5485, 0.565], ["Zr", 0.4408, 0.3107, 0.3648], ["O", 0.988, 0.9929, 0.3179], ["Mg", 0.1127, 0.8579, 0.6425], ["O", 0.8415, 0.0832, 0.2359], ["Mg", 0.9325, 0.165, 0.51], ["Zr", 0.5113, 0.5598, 0.4509], ["Zr", 0.7612, 0.9446, 0.2921], ["Zr", 0.2836, 0.5957, 0.7079], ["O", 0.1088, 0.9354, 0.2395], ["O", 0.7972, 0.5142, 0.6701], ["Zr", 0.2771, 0.1335, 0.4837], ["O", 0.464, 0.0011, 0.7652], ["O", 0.3114, 0.4354, 0.7271], ["Zr", 0.6411, 0.5238, 0.6998], ["O", 0.8404, 0.7001, 0.3599], ["Zr", 0.0915, 0.5959, 0.3122], ["O", 0.5587, 0.9252, 0.2979], ["O", 0.7107, 0.7397, 0.6858], ["Mg", 0.3985, 0.8521, 0.4612], ["O", 0.9628, 0.7566, 0.4693], ["O", 0.0829, 0.8317, 0.7224], ["O", 0.8248, 0.2818, 0.4387], ["Zr", 0.7261, 0.5129, 0.5672], ["Zr", 0.4211, 0.7301, 0.348], ["O", 0.7396, 0.4349, 0.4899], ["Zr", 0.0622, 0.4866, 0.6064], ["O", 0.3894, 0.89, 0.3793], ["O", 0.122, 0.1581, 0.5131], ["Mg", 0.8958, 0.4028, 0.5069], ["O", 0.8873, 0.0015, 0.5618], ["Zr", 0.8435, 0.5834, 0.4232], ["O", 0.9399, 0.4972, 0.7843], ["O", 0.2283, 0.2464, 0.3394], ["O", 0.5617, 0.5063, 0.5233], ["Zr", 0.9294, 0.6485, 0.8192], ["O", 0.1669, 0.0437, 0.4138], ["O", 0.1078, 0.2332, 0.6469], ["Zr", 0.8624, 0.3949, 0.7158], ["Mg", 0.2042, 0.1116, 0.281], ["O", 0.4659, 0.7253, 0.434], ["O", 0.8135, 0.5628, 0.8814], ["Mg", 0.9221, 0.1596, 0.6837], ["O", 0.5964, 0.9995, 0.4595], ["O", 0.2435, 0.0723, 0.6524], ["O", 0.6406, 0.3122, 0.5947], ["O", 0.5306, 0.1926, 0.4021], ["O", 0.6402, 0.7934, 0.3557], ["O", 0.7015, 0.7442, 0.4641], ["O", 0.541, 0.74, 0.5764], ["O", 0.9571, 0.9164, 0.6478], ["O", 0.9325, 0.5969, 0.2646], ["O", 0.455, 0.9861, 0.5882], ["O", 0.031, 0.572, 0.4637], ["O", 0.0791, 0.3119, 0.4118], ["Mg", 0.759, 0.4335, 0.2962], ["O", 0.2127, 0.5903, 0.3845], ["Zr", 0.6061, 0.9911, 0.7133], ["O", 0.6263, 0.4962, 0.4044], ["Zr", 0.1775, 0.5094, 0.4622], ["O", 0.0797, 0.5122, 0.6911], ["Zr", 0.3866, 0.785, 0.5951], ["Mg", 0.217, 0.418, 0.3463], ["O", 0.3733, 0.1169, 0.3154], ["O", 0.172, 0.7276, 0.6093], ["O", 0.5666, 0.1307, 0.673], ["O", 0.4251, 0.5264, 0.3618], ["Zr", 0.0425, 0.1111, 0.3869], ["Zr", 0.6932, 0.9009, 0.4265], ["H", 0.3528, 0.3168, 0.2027], ["H", 0.1539, 0.9117, 0.2118], ["H", 0.4426, 0.3368, 0.2556], ["H", 0.8773, 0.1595, 0.2111], ["H", 0.7691, 0.5447, 0.9158], ["H", 0.797, 0.0106, 0.7817], ["H", 0.265, 0.1303, 0.8035], ["H", 0.6904, 0.3924, 0.7956]]}, "structure_after_r2scan": {"lattice_angstrom": [[10.97, 0.0, 0.0], [-5.485, 9.5, 0.0], [0.0, 0.0, 25.05]], "sites_fractional": [["W", 0.1701, 0.7428, 0.0679], ["S", 0.8372, 0.4093, 0.0057], ["S", 0.8375, 0.4092, 0.1311], ["W", 0.3373, 0.0764, 0.0678], ["S", 0.0031, 0.7422, 0.0053], ["S", 0.0035, 0.7427, 0.1305], ["W", 0.1702, 0.2431, 0.0672], ["S", 0.8368, 0.9096, 0.0055], ["S", 0.8377, 0.9093, 0.1307], ["W", 0.3373, 0.5777, 0.0678], ["S", 0.003, 0.2428, 0.0052], ["S", 0.0046, 0.2434, 0.1303], ["W", 0.5041, 0.9098, 0.0684], ["S", 0.1703, 0.5766, 0.0052], ["S", 0.1705, 0.5768, 0.1307], ["W", 0.5042, 0.4093, 0.0679], ["S", 0.1705, 0.076, 0.0049], ["S", 0.1701, 0.0772, 0.1297], ["W", 0.6706, 0.743, 0.0683], ["S", 0.3379, 0.4106, 0.0051], ["S", 0.3366, 0.4106, 0.1294], ["W", 0.8372, 0.0761, 0.0683], ["S", 0.5046, 0.7439, 0.0055], ["S", 0.5041, 0.7431, 0.1311], ["W", 0.6708, 0.2425, 0.0681], ["S", 0.3375, 0.9095, 0.0055], ["S", 0.3365, 0.9096, 0.1308], ["W", 0.8371, 0.5758, 0.0683], ["S", 0.5044, 0.2428, 0.0053], ["S", 0.5044, 0.2424, 0.1304], ["W", 0.0036, 0.9094, 0.0677], ["S", 0.6709, 0.5764, 0.0058], ["S", 0.6702, 0.5758, 0.1311], ["W", 0.0041, 0.4099, 0.068], ["S", 0.6705, 0.0758, 0.0055], ["S", 0.6709, 0.0762, 0.1311], ["O", 0.7638, 0.7535, 0.2653], ["Zr", 0.7399, 0.8115, 0.6091], ["O", 0.9012, 0.9978, 0.4501], ["O", 0.8948, 0.2922, 0.6367], ["O", 0.8086, 0.6595, 0.7662], ["O", 0.0596, 0.3675, 0.5292], ["O", 0.5769, 0.5082, 0.622], ["O", 0.1275, 0.9097, 0.5594], ["O", 0.1139, 0.7926, 0.8327], ["Zr", 0.1128, 0.736, 0.5188], ["Mg", 0.2117, 0.8788, 0.3933], ["O", 0.0418, 0.3678, 0.3078], ["Zr", 0.5206, 0.0553, 0.3327], ["O", 0.2827, 0.5314, 0.6169], ["Zr", 0.6313, 0.1806, 0.4762], ["O", 0.7486, 0.9146, 0.7558], ["O", 0.9011, 0.4719, 0.3598], ["O", 0.3575, 0.2705, 0.2351], ["Zr", 0.2435, 0.8522, 0.7712], ["Mg", 0.7097, 0.144, 0.6053], ["O", 0.4417, 0.7769, 0.6766], ["Zr", 0.4451, 0.1473, 0.608], ["O", 0.8229, 0.0551, 0.3614], ["O", 0.8163, 0.7085, 0.5658], ["O", 0.2773, 0.6878, 0.5146], ["Zr", 0.0988, 0.07, 0.5896], ["O", 0.7151, 0.2213, 0.3119], ["O", 0.455, 0.1408, 0.5186], ["Zr", 0.8825, 0.271, 0.3621], ["Zr", 0.237, 0.2078, 0.7042], ["O", 0.29, 0.6298, 0.285], ["O", 0.1155, 0.766, 0.3331], ["Zr", 0.953, 0.7692, 0.2893], ["O", 0.033, 0.0693, 0.7345], ["O", 0.4578, 0.292, 0.688], ["Mg", 0.8871, 0.8425, 0.502], ["Mg", 0.4943, 0.168, 0.7369], ["O", 0.5805, 0.4079, 0.3007], ["Zr", 0.904, 0.8539, 0.7242], ["O", 0.6609, 0.3514, 0.7575], ["O", 0.3312, 0.2491, 0.5774], ["O", 0.3771, 0.2986, 0.4398], ["O", 0.2595, 0.8946, 0.4698], ["Zr", 0.4093, 0.4622, 0.5728], ["O", 0.264, 0.685, 0.7651], ["O", 0.7339, 0.9886, 0.6454], ["Mg", 0.6444, 0.6008, 0.3318], ["O", 0.771, 0.1794, 0.5306], ["O", 0.3366, 0.4808, 0.4982], ["O", 0.2971, 0.1007, 0.7685], ["O", 0.797, 0.1721, 0.7323], ["O", 0.9427, 0.5296, 0.5638], ["Zr", 0.4441, 0.295, 0.363], ["O", 0.9885, 0.9738, 0.3171], ["Mg", 0.1138, 0.838, 0.6414], ["O", 0.8587, 0.0819, 0.238], ["Mg", 0.9351, 0.1459, 0.5091], ["Zr", 0.5153, 0.5434, 0.4494], ["Zr", 0.7645, 0.9288, 0.2901], ["Zr", 0.282, 0.5758, 0.7065], ["O", 0.1174, 0.9227, 0.2383], ["O", 0.7955, 0.4927, 0.6672], ["Zr", 0.2811, 0.1172, 0.4817], ["O", 0.4623, 0.9804, 0.7631], ["O", 0.3081, 0.4148, 0.7262], ["Zr", 0.6415, 0.5042, 0.6983], ["O", 0.8441, 0.6799, 0.3569], ["Zr", 0.095, 0.579, 0.3093], ["O", 0.5621, 0.9087, 0.2956], ["O", 0.7109, 0.7205, 0.6844], ["Mg", 0.4018, 0.8358, 0.4591], ["O", 0.966, 0.7392, 0.4666], ["O", 0.0837, 0.8129, 0.7213], ["O", 0.8256, 0.2706, 0.436], ["Zr", 0.7282, 0.4946, 0.5661], ["Zr", 0.4247, 0.714, 0.3461], ["O", 0.7419, 0.4189, 0.489], ["Zr", 0.0639, 0.4655, 0.6042], ["O", 0.3914, 0.8736, 0.3769], ["O", 0.1239, 0.1378, 0.5114], ["Mg", 0.8979, 0.3851, 0.5051], ["O", 0.8889, 0.9822, 0.5603], ["Zr", 0.847, 0.5646, 0.4213], ["O", 0.9451, 0.4777, 0.7795], ["O", 0.2303, 0.2306, 0.3376], ["O", 0.5636, 0.4887, 0.5218], ["Zr", 0.9272, 0.6216, 0.816], ["O", 0.1734, 0.0292, 0.4111], ["O", 0.1095, 0.2138, 0.6446], ["Zr", 0.8603, 0.3716, 0.7124], ["Mg", 0.2112, 0.1001, 0.2787], ["O", 0.4706, 0.7102, 0.4317], ["O", 0.7974, 0.5124, 0.874], ["Mg", 0.922, 0.1391, 0.6808], ["O", 0.5998, 0.9848, 0.4564], ["O", 0.2447, 0.0532, 0.651], ["O", 0.6408, 0.2924, 0.5923], ["O", 0.5314, 0.1751, 0.4004], ["O", 0.6458, 0.7782, 0.3536], ["O", 0.7048, 0.7279, 0.462], ["O", 0.5422, 0.7213, 0.5744], ["O", 0.9574, 0.8975, 0.6465], ["O", 0.9369, 0.5812, 0.2618], ["O", 0.4633, 0.9697, 0.5872], ["O", 0.0334, 0.554, 0.4621], ["O", 0.0805, 0.2961, 0.4093], ["Mg", 0.7623, 0.4185, 0.2944], ["O", 0.2159, 0.5747, 0.3826], ["Zr", 0.6052, 0.9711, 0.712], ["O", 0.6299, 0.479, 0.4029], ["Zr", 0.1796, 0.4912, 0.4599], ["O", 0.0789, 0.4902, 0.6879], ["Zr", 0.3893, 0.7671, 0.5937], ["Mg", 0.2206, 0.4035, 0.3432], ["O", 0.3812, 0.1063, 0.3118], ["O", 0.1758, 0.7093, 0.6077], ["O", 0.5686, 0.1142, 0.6722], ["O", 0.4291, 0.5108, 0.3602], ["Zr", 0.0458, 0.0945, 0.3852], ["Zr", 0.6963, 0.8847, 0.4244], ["H", 0.3466, 0.3302, 0.2092], ["H", 0.1738, 0.8999, 0.2156], ["H", 0.4498, 0.3286, 0.2545], ["H", 0.8981, 0.1814, 0.2338], ["H", 0.7785, 0.5163, 0.911], ["H", 0.8022, 0.9977, 0.7776], ["H", 0.268, 0.1154, 0.8031], ["H", 0.6894, 0.3742, 0.7943]]}, "definitions": "The barrier for holes is the channel's valence edge less the insulator's, and that for electrons is the insulator's conduction edge less the channel's. By our own rule, the glass's valence edge passes over one filled level for every 20 anions, which in oxides usually puts it 0.2 to 0.7 eV under the highest, and with nitrogen can put it further. Its conduction edge passes over up to as many empty levels that are spread over fewer than ten atoms.", "run_times": ["r²SCAN and HSE06 on the channel in our DFT code, 2 runs (3 to 12 atoms): 22 to 28 s each on 16 vCPUs (AMD EPYC, Intel Xeon).", "melt, quench and vibrations of the glass with PET-MAD, 6 runs (108 atoms): 1,157 to 1,258 s each on 4 vCPUs (Intel Xeon).", "r²SCAN relaxation of the glass in our DFT code, 6 runs (108 atoms): 94 to 515 s each on 16 vCPUs (AMD EPYC, Intel Xeon).", "levels of the glass in our DFT code, once with HSE06 and twice with dielectric-dependent PBE0, 6 runs (108 atoms): 250 to 481 s each on 16 vCPUs (AMD EPYC).", "melt and quench of the film with PET-MAD, 16 runs (128 atoms): 1,158 to 2,817 s each on 4 vCPUs (AMD EPYC, Intel Xeon).", "relaxation of the sheet on the film with PET-MAD and D3, 16 runs (164 atoms): 491 to 962 s each on 4 vCPUs (AMD EPYC).", "r²SCAN+rVV10 relaxation of the stack in our DFT code, 16 runs (164 atoms): 63 to 122 s each on 16 vCPUs (AMD EPYC)."]}